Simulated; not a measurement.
{"formula": "SrFeO2", "space_group": "P4/mmm", "property": "electronic permittivity and Born charges", "method": {"name": "HSE06 perturbation theory, with the ions held, on the structure from r²SCAN+U (U = 2.5 eV on Fe), in its magnetic order", "program": "dft", "known_error": "In our tests of HSE06 on 15 magnetic insulators, beside four in which it gave no value or didn't finish, the electronic permittivity was typically 6% from the measured one, and no crystal's mean error was much over 10%, except in two compounds of Eu, whose values were 20 and 51% too high."}, "notes": ["The indices and the reflectance, at normal incidence, hold well below the gap and above the vibrations, and the polarisability is by Clausius and Mossotti's relation. A single permittivity is a mean over directions, and the single index and the reflectance follow from the mean electronic permittivity. The principal indices are listed lowest first, and the birefringence is their spread.", "Tensors have x along a and y in the plane of a and b, and a Born tensor is that of the atom at its site's listed position, with a row for each direction of the field.", "The structure's stability wasn't tested in HSE06.", "The remaining notes are on the crystal's structure and ground state.", "In our tests on oxides, the gap in r²SCAN with a U missed measured ones by 0.5 eV on average, and was about as often too wide as too narrow.", "r²SCAN+U can choose the wrong magnetic order, or give one to a crystal that really has none."], "caution": "Some of these results are doubtful; see the notes after them.", "values": {"electronic_permittivity": 4.76, "refractive_index": 2.18, "principal_refractive_indices": [2.096, 2.096, 2.346], "birefringence": 0.25, "reflectance_below_the_gap": 0.138, "electronic_polarisability_Å3_per_formula_unit": 7.37, "electronic_permittivity_tensor": [[4.39, 0, 0], [0, 4.39, 0], [0, 0, 5.5]], "born_charges_e": [{"site": "Sr", "mean": 2.51, "tensor": [[2.3, 0, 0], [0, 2.3, 0], [0, 0, 2.94]]}, {"site": "Fe", "mean": 2.15, "tensor": [[3.06, 0, 0], [0, 3.06, 0], [0, 0, 0.32]]}, {"site": "O", "mean": -2.33, "tensor": [[-3.24, 0, 0], [0, -2.12, 0], [0, 0, -1.63]]}]}, "structure": {"cell": {"a": 4.006, "c": 3.456}, "sites": [["Sr", "1a", 0, 0, 0], ["Fe", "1d", 0.5, 0.5, 0.5], ["O", "2e", 0, 0.5, 0.5]], "relaxed_in": "r²SCAN+U (U = 2.5 eV on Fe)", "starting_structure": "a measured one from the Crystallography Open Database"}, "ground_state": {"method": "r²SCAN+U", "program": "dft", "energy_above_hull_meV_per_atom": 26, "magnetic_order": "antiferromagnetic"}, "notes_on_the_results": {"notes": ["Those differ slightly, which adds to the error of any difference between the runs, and can by itself fail a check.", "The field's k-mesh was a little too coarse. So HSE06's response is corrected by half of the change that PBEsol+U shows from that mesh to a converged one, since HSE06's electronic permittivity changed by about that share in our tests. Uncorrected, the mean electronic permittivity is 4.71.", "Where the gap without exact exchange is narrow or closed, as it is here, HSE06's electronic permittivity can be far off.", "The remaining notes are on the crystal's structure and ground state.", "The lowest calculated mixture of competing phases rests on the fitted energy of Fe, with which that metal's compounds are usually off by 0.1 eV for each of its atoms, and seldom by over 0.3. Alloys and other metal-rich compounds of Fe are left out in r²SCAN+U, and one of them might lower the mixture."]}, "run_times": {"this_property": ["HSE06 single point (8 atoms, 75 k-points, spin-polarised): 31 s on 16 vCPUs (Intel Xeon).", "HSE06 DFPT permittivity and Born charges with their ground state (8 atoms, 75 k-points, spin-polarised): 7.7 min on 16 vCPUs (Intel Xeon).", "PBEsol+U single point, 2 runs (8 atoms, 5×5×5 k-mesh, spin-polarised): 6 to 8 s each on 4 vCPUs (AMD EPYC).", "PBEsol+U search for the lowest filling of the orbitals, 2 runs (8 atoms, 3×3×3 k-mesh, spin-polarised, light settings): 2 to 4 s each on 4 vCPUs.", "PBEsol+U single point, 3 runs (8 atoms, spin-polarised): from 4 s (75 k-points, light settings) to 5 s (7×7×7 k-mesh) on 4 vCPUs (Intel Xeon), summing to 13 s.", "PBEsol+U single point with band energies, 2 runs (8 atoms, 7×7×7 k-mesh, spin-polarised): 8 s (bands at 15 k-points) and 13 s (bands at 107 k-points) on 4 vCPUs (Intel Xeon).", "PBEsol+U DFPT permittivity and Born charges with their ground state (8 atoms, 75 k-points, spin-polarised): 48 s on 4 vCPUs (Intel Xeon).", "PBEsol+U DFPT permittivity and Born charges with their ground state (8 atoms, 192 k-points, 9×9×9 k-mesh for the density and further k-points of its own for the field's response, spin-polarised): 46 s on 16 vCPUs (Intel Xeon).", "Together these used 2.5 vCPU-hours."]}}